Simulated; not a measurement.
{"formula": "C15H18BrNO3", "space_group": "P2_1", "property": "orbital make-up of the electronic states", "method": {"name": "r²SCAN+rVV10, with Löwdin's projections of the states", "program": "our DFT code", "known_error": "In our tests on 61 crystals, our DFT code and VASP agreed within 0.05 eV on a centre and 1 point on a share nine times in ten, but another choice of orbitals often changes a share by 10 to 60% of itself, and typically moves a centre by 0.1 eV, or by 0.3 for an early metal's d and 0.7 for a metal's p."}, "notes": ["Our DFT code projects the states on free atoms' orbitals, made orthogonal by Löwdin's method, and our own script averages over energy, so counts and shares are approximate.", "A shell's centre is the mean energy of the middle 80% of its filled states, over all its element's atoms, and its marks are the means around their 10% and 90% points. Its count includes its share of the bonds, so a formally empty shell has one too.", "What a shell has below the lowest energy that is counted, as in the 2s bands of N, O and F, is left out, so its count can be short.", "Energies are from the valence-band top, and states are counted down to −12 eV. A shell may have gaps between its marks, so its centre is a mean and needn't be a level. Weight in a distant band can pull a mark far out, and the centre too.", "The shares of the highest filled and the lowest empty state are means over any states that are degenerate with them. Those within 0.3 eV can differ, since a flatter band nearby can outweigh that state.", "The rest of the states lies in shells that aren't named, such as most elements' outer s, or in no orbital, as between the atoms.", "These states are calculated without spin–orbit coupling, which would split Br 4p.", "The remaining notes are on the crystal's structure and ground state.", "In a crystal of molecules, the gap in r²SCAN+rVV10 was typically 35 to 45% narrower than by G₀W₀ in our tests."], "structure": {"cell": {"a": 7.289, "b": 6.233, "c": 15.733, "beta": 100.61}, "sites": [["C", "2a", 0.1008, -0.0027, 0.2417], ["C", "2a", 0.0782, 0.3913, 0.94], ["C", "2a", 0.1337, 0.8862, 0.0908], ["C", "2a", 0.1089, 0.5, 0.7884], ["C", "2a", 0.1821, 0.8327, 0.1871], ["C", "2a", 0.1631, 0.5499, 0.8847], ["C", "2a", 0.1787, 0.7708, 0.5903], ["C", "2a", 0.1929, 0.7312, 0.5047], ["C", "2a", 0.2221, 0.6658, 0.7473], ["C", "2a", 0.2395, 0.6211, 0.6553], ["C", "2a", 0.2697, 0.5383, 0.4847], ["C", "2a", 0.3156, 0.4282, 0.6326], ["C", "2a", 0.3312, 0.3853, 0.5476], ["C", "2a", 0.3748, 0.5598, 0.897], ["C", "2a", 0.4099, 0.6696, 0.8111], ["H", "2a", 0.138, 0.9586, 0.3106], ["H", "2a", 0.1246, 0.6745, 0.1975], ["H", "2a", 0.1145, 0.4335, 1.0085], ["H", "2a", 0.119, 0.9215, 0.6065], ["H", "2a", 0.1125, 0.7123, 0.8957], ["H", "2a", 0.157, 0.157, 0.2326], ["H", "2a", 0.136, 0.2311, 0.9328], ["H", "2a", 0.1447, 0.8491, 0.455], ["H", "2a", 0.1918, 0.0439, 0.0795], ["H", "2a", 0.1625, 0.3391, 0.7778], ["H", "2a", 0.1985, 0.7696, 0.0538], ["H", "2a", 0.1556, 0.8223, 0.7507], ["H", "2a", 0.333, 0.8166, 0.208], ["H", "2a", 0.3644, 0.3082, 0.6817], ["H", "2a", 0.3903, 0.2354, 0.5307], ["H", "2a", 0.432, 0.3976, 0.897], ["H", "2a", 0.4709, 0.0692, 0.9881], ["H", "2a", 0.5227, 0.5924, 0.7862], ["O", "2a", 0.3507, 0.4159, 0.1539], ["O", "2a", 0.369, 0.0289, 0.8466], ["O", "2a", 0.4628, 0.6718, 0.9714], ["N", "2a", 0.4809, 0.8895, 0.8343], ["Br", "2a", 0.2914, 0.4799, 0.3682]], "relaxed_in": "r²SCAN+rVV10", "starting_structure": "a measured one from the Crystallography Open Database"}, "values": {"filled_shells": {"C 2p": {"electrons_per_atom": 2.9, "centre_eV": -4.29, "lower_mark_eV": -9.0, "upper_mark_eV": -1.0}, "H 1s": {"electrons_per_atom": 0.7, "centre_eV": -4.78, "lower_mark_eV": -9.5, "upper_mark_eV": -1.6}, "O 2p": {"electrons_per_atom": 4.5, "centre_eV": -3.76, "lower_mark_eV": -8.5, "upper_mark_eV": -1.0}, "N 2p": {"electrons_per_atom": 1.9, "centre_eV": -7.87, "lower_mark_eV": -9.3, "upper_mark_eV": -5.9}, "Br 4p": {"electrons_per_atom": 5.0, "centre_eV": -2.05, "lower_mark_eV": -5.2, "upper_mark_eV": -0.6}}, "shares_within_0.3_eV_of_the_valence_band_top_percent": {"C 2p": 69, "Br 4p": 27, "O 2p": 3, "H 1s": 1, "the rest": 1}, "shares_within_0.3_eV_of_the_conduction_band_bottom_percent": {"O 2p": 51, "N 2p": 38, "C 2p": 6, "H 1s": 1, "the rest": 3}, "shares_of_the_highest_filled_state_percent": {"C 2p": 67, "Br 4p": 29, "O 2p": 2, "H 1s": 1, "the rest": 1}, "shares_of_the_lowest_empty_state_percent": {"O 2p": 51, "N 2p": 38, "C 2p": 6, "H 1s": 1, "the rest": 4}}, "ground_state": {"method": "r²SCAN+rVV10", "program": "our DFT code", "energy_above_hull_meV_per_atom": 267, "magnetic_order": "none"}, "notes_on_the_results": {"notes": ["The remaining notes are on the crystal's structure and ground state.", "Its volume ends 6% smaller than in the measured structure from which it began. The calculation leaves out thermal and zero-point expansion."]}, "run_times": {"this_property": ["Our DFT code, r²SCAN+rVV10 single point with density of states (76 atoms, 48 k-points, 288-point k-mesh for the density of states): 5.8 min on 16 vCPUs (Intel Xeon)."]}}